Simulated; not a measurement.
{"formula": "Cu3Pd3Se8", "space_group": "R-3m", "property": "orbital make-up of the electronic states", "method": {"name": "r²SCAN, with Löwdin's projections of the states", "program": "our DFT code", "known_error": "In our tests on 61 crystals, our DFT code and VASP agreed within 0.05 eV on a centre and 1 point on a share nine times in ten, but another choice of orbitals often changes a share by 10 to 60% of itself, and typically moves a centre by 0.1 eV, or by 0.3 for an early metal's d and 0.7 for a metal's p."}, "notes": ["Our DFT code projects the states on free atoms' orbitals, made orthogonal by Löwdin's method, and our own script averages over energy, so counts and shares are approximate.", "A shell's centre is the mean energy of the middle 80% of its filled states, over all its element's atoms, and its marks are the means around their 10% and 90% points. Its count includes its share of the bonds, so a formally empty shell has one too.", "Energies are from the Fermi level, and states are counted down to −12 eV, or −17 for Se 4p. A shell may have gaps between its marks, so its centre is a mean and needn't be a level. Weight in a distant band can pull a mark far out, and the centre too.", "Densities of states are of both spins, and are converged to about 5%, except beside narrow peaks and in dips. Those at the Fermi level are averaged over about 0.1 eV, so beside a steep edge they take in its tail.", "The rest of the states lies in shells that aren't named, such as most elements' outer s, or in no orbital, as between the atoms. Most metals' empty p shells aren't projected on, so their neighbours' counts and shares take in part of that weight.", "These states are calculated without spin–orbit coupling, which would split Se 4p."], "structure": {"cell": {"a": 7.404, "c": 17.799}, "sites": [["Cu", "3a", 0, 0, 0], ["Cu", "6c", 0, 0, 0.3813], ["Pd", "9d", 0.5, 0, 0.5], ["Se", "6c", 0, 0, 0.2432], ["Se", "18h", 0.1552, 0.8448, 0.0853]], "relaxed_in": "r²SCAN", "starting_structure": "a calculated one from the Alexandria database"}, "values": {"filled_shells": {"Cu 3d": {"electrons_per_atom": 9.6, "centre_eV": -2.83, "lower_mark_eV": -4.3, "upper_mark_eV": -1.5}, "Pd 4d": {"electrons_per_atom": 8.7, "centre_eV": -3.99, "lower_mark_eV": -5.6, "upper_mark_eV": -2.2}, "Se 4p": {"electrons_per_atom": 4.5, "centre_eV": -3.55, "lower_mark_eV": -5.9, "upper_mark_eV": -0.8}}, "states_at_the_fermi_level_per_eV_per_atom": 0.6, "mean_states_per_eV_per_atom_in_ranges_from_the_fermi_level": {"−1.5 to 0 eV": 0.5, "−0.3 to 0 eV": 0.5, "0 to 0.3 eV": 0.61, "0 to 1.5 eV": 0.59}, "shares_at_the_fermi_level_percent": {"Se 4p": 61, "Cu 3d": 17, "Pd 4d": 16, "the rest": 7}, "states_at_the_fermi_level_per_eV_per_atom_of_its_element": {"Cu 3d": 0.46, "Pd 4d": 0.44, "Se 4p": 0.64}}, "ground_state": {"method": "r²SCAN", "program": "our DFT code", "energy_above_hull_meV_per_atom": 24, "magnetic_order": "none"}, "notes_on_the_results": {"notes": ["Within 1.5 eV of the Fermi level the density of states, per eV and atom and averaged over about 0.1 eV, is highest (0.75) at +1.40 eV. Within 1.5 eV of the Fermi level it is lowest (0.24) at −1.05 eV."]}, "run_times": {"this_property": ["Our DFT code, r²SCAN single point with density of states (14 atoms, 6×6×6 k-mesh, 11×11×11 k-mesh for the density of states): 34 s on 16 vCPUs (AMD EPYC)."]}}